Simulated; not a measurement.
{"formula": "V3Mo2Pd", "space_group": "P4/mmm", "property": "Bader charges", "method": {"name": "r²SCAN, with Bader's analysis of the density", "program": "our DFT code", "known_error": "In our tests on over 100 crystals, our DFT code's and VASP's mean charges of an element differed by 0.01 e in the median, and by about 0.3 e at most, in perchlorates, where our DFT code's match a calculation with all the electrons."}, "notes": ["Sites are numbered by element in the order of the structure's list, and are given only where an element's atoms differ by 0.05 e or more.", "A Bader charge is not an oxidation state: in a salt it's usually smaller, and in an alloy it also counts how the atoms share the space.", "Our own script averages the atoms' charges, and gives any maximum of the density on a bond between two like atoms of a non-metal or metalloid to those atoms.", "Electrons between the atoms, as in an electride, count as an atom's unless the density has a maximum there.", "The remaining notes are on the crystal's structure and ground state.", "r²SCAN can give a metal moments that are too large, or that the real one lacks, and can choose the wrong order."], "structure": {"cell": {"a": 3.078, "c": 9.129}, "sites": [["V", "1a", 0, 0, 0], ["V", "2g", 0, 0, 0.3229], ["Mo", "2h", 0.5, 0.5, 0.1683], ["Pd", "1d", 0.5, 0.5, 0.5]], "relaxed_in": "r²SCAN", "starting_structure": "a calculated one from the Alexandria database"}, "values": {"mean_charges_e": {"V": 0.78, "Mo": -0.62, "Pd": -1.1}, "charges_of_unlike_sites_e": {"V1": 0.69, "V2": 0.82}, "mean_basin_volumes_Å3": {"V": 10.7, "Mo": 17.6, "Pd": 19.1}}, "ground_state": {"method": "r²SCAN", "program": "our DFT code", "energy_above_hull_meV_per_atom": 50, "magnetic_order": "antiferromagnetic"}, "run_times": {"this_property": ["Our DFT code, r²SCAN single point with Bader charges (12 atoms, 512 k-points, spin-polarised): 34 s on 16 vCPUs (AMD EPYC)."]}}